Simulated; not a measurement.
{"formula": "Y2PbAt2", "space_group": "R-3m", "property": "Bader charges", "method": {"name": "r²SCAN+rVV10, with Bader's analysis of the density", "program": "our DFT code", "known_error": "In our tests on over 100 crystals, our DFT code's and VASP's mean charges of an element differed by 0.01 e in the median, and by about 0.3 e at most, in perchlorates, where our DFT code's match a calculation with all the electrons."}, "notes": ["A Bader charge is not an oxidation state: in a salt it's usually smaller, and in an alloy it also counts how the atoms share the space.", "Our own script averages the atoms' charges, and gives any maximum of the density on a bond between two like atoms of a non-metal or metalloid to those atoms.", "The values leave out spin–orbit coupling.", "The remaining notes are on the crystal's structure and ground state.", "Nearly all the compounds of At from which the hull is built are copies of like elements' compounds, so a missing competing phase is likelier than usual.", "Spin–orbit coupling, left out unless a result names it, is strong in At. In our r²SCAN tests it raised four astatides' formation energies by 0.2 eV per At atom, lowered KAtF₄'s by as much, and narrowed the astatides' gaps by up to 0.9 eV.", "Without spin–orbit coupling, the gap in r²SCAN+rVV10 of a compound of Pb, Bi or Po can be far wider than the real one, as it is in PbTe and Bi₂Te₃.", "With spin–orbit coupling a gap in r²SCAN+rVV10 is usually too narrow, so it needn't be nearer the real one than the gap without."], "values": {"mean_charges_e": {"Y": 1.73, "Pb": -2.05, "At": -0.71}, "mean_basin_volumes_Å3": {"Y": 17.6, "Pb": 44.6, "At": 52.3}}, "structure": {"cell": {"a": 4.43, "c": 32.565}, "sites": [["Y", "6c", 0, 0, 0.3847], ["Pb", "3a", 0, 0, 0], ["At", "6c", 0, 0, 0.2195]], "relaxed_in": "r²SCAN+rVV10", "starting_structure": "a guess, made by putting other elements into another crystal's structure, with its cell estimated from like compounds, by learned potentials and a fit to DFT's volumes"}, "ground_state": {"method": "r²SCAN+rVV10", "program": "our DFT code", "energy_above_hull_meV_per_atom": 0, "magnetic_order": "none"}, "notes_on_the_results": {"notes": ["The remaining notes are on the crystal's structure and ground state.", "Spin–orbit coupling takes the ground state's density of states at the Fermi level from 0.00 to 0.13 per eV per atom."]}, "run_times": {"this_property": ["Our DFT code, r²SCAN+rVV10 single point with Bader charges (5 atoms, 338 k-points): 25 s on 4 vCPUs (Intel Xeon)."]}}